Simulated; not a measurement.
{"formula": "Sc2GeSe", "space_group": "Pmmn", "property": "orbital make-up of the electronic states", "method": {"name": "r²SCAN, with Löwdin's projections of the states", "program": "our DFT code", "known_error": "In our tests on 61 crystals, our DFT code and VASP agreed within 0.05 eV on a centre and 1 point on a share nine times in ten, but another choice of orbitals often changes a share by 10 to 60% of itself, and typically moves a centre by 0.1 eV, or by 0.3 for an early metal's d and 0.7 for a metal's p."}, "notes": ["Our DFT code projects the states on free atoms' orbitals, made orthogonal by Löwdin's method, and our own script averages over energy, so counts and shares are approximate.", "A shell's centre is the mean energy of the middle 80% of its filled states, over all its element's atoms, and its marks are the means around their 10% and 90% points. Its count includes its share of the bonds, so a formally empty shell has one too.", "Energies are from the Fermi level, and states are counted down to −17 eV. A shell may have gaps between its marks, so its centre is a mean and needn't be a level. Weight in a distant band can pull a mark far out, and the centre too.", "Densities of states are of both spins, and are converged to about 5%, except beside narrow peaks and in dips. Those at the Fermi level are averaged over about 0.1 eV, so beside a steep edge they take in its tail.", "The rest of the states lies in shells that aren't named, such as most elements' outer s, or in no orbital, as between the atoms. Most metals' empty p shells aren't projected on, so their neighbours' counts and shares take in part of that weight.", "The d shell of Sc is wide enough to take in part of the neighbours' states, so its weight in the filled states and at the Fermi level can be too high.", "These states are calculated without spin–orbit coupling, which would split Se 4p."], "caution": "The crystal's structure or ground state is in some doubt; see the notes after the results.", "values": {"filled_shells": {"Sc 3d": {"electrons_per_atom": 1.8, "centre_eV": -2.3, "lower_mark_eV": null, "upper_mark_eV": -0.6}, "Ge 4s": {"electrons_per_atom": 1.5, "centre_eV": -8.12, "lower_mark_eV": -8.8, "upper_mark_eV": -6.6}, "Ge 4p": {"electrons_per_atom": 3.4, "centre_eV": -1.63, "lower_mark_eV": -3.6, "upper_mark_eV": -0.6}, "Se 4p": {"electrons_per_atom": 4.8, "centre_eV": -4.27, "lower_mark_eV": -5.4, "upper_mark_eV": -2.9}}, "states_at_the_fermi_level_per_eV_per_atom": 0.15, "mean_states_per_eV_per_atom_in_ranges_from_the_fermi_level": {"−1.5 to 0 eV": 0.57, "−0.3 to 0 eV": 0.17, "0 to 0.3 eV": 0.13, "0 to 1.5 eV": 0.36}, "shares_at_the_fermi_level_percent": {"Sc 3d": 64, "Ge 4p": 25, "Se 4p": 8, "the rest": 4}, "states_at_the_fermi_level_per_eV_per_atom_of_its_element": {"Sc 3d": 0.19, "Ge 4s": 0.001, "Ge 4p": 0.15, "Se 4p": 0.045}}, "structure": {"origin_choice": 2, "cell": {"a": 3.866, "b": 5.493, "c": 7.861}, "sites": [["Sc", "2a", 0.25, 0.25, 0.1189], ["Sc", "2a", 0.25, 0.25, 0.6398], ["Ge", "2b", 0.25, 0.75, 0.1255], ["Se", "2b", 0.25, 0.75, 0.619]], "relaxed_in": "r²SCAN", "starting_structure": "a calculated one from the Alexandria database"}, "ground_state": {"method": "r²SCAN", "program": "our DFT code", "energy_above_hull_meV_per_atom": 8, "magnetic_order": "none"}, "notes_on_the_results": {"notes": ["Part of Sc 3d lies far down, among the s bands, which pull its lower mark down to −6.9 eV, so that isn't given as a value.", "Within 1.5 eV of the Fermi level the density of states, per eV and atom and averaged over about 0.1 eV, is highest (0.98) at −1.05 eV. It stays above half of that from −1.78 to −0.53 eV, which reaches beyond those 1.5 eV. Within 1.5 eV of the Fermi level it is lowest (0.13) at +0.15 eV.", "The remaining notes are on the crystal's structure and ground state.", "Another structure of this formula, one from Alexandria in space group R-3m, lies 7 meV per atom below the crystal."]}, "run_times": {"this_property": ["Our DFT code, r²SCAN single point with density of states (8 atoms, 315 k-points, 1,836-point k-mesh for the density of states): 17 s on 16 vCPUs (AMD EPYC)."]}}